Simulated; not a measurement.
{"formula": "La2YCu2Al7", "space_group": "R-3m", "property": "optical response and colour of a metal", "method": {"name": "r²SCAN", "program": "dft", "known_error": "In our tests on 21 metals, its reflectance near 633 nm missed the measured one by 4 percentage points in the median, but by 19 to 28 in copper, TiN and AuAl₂, and in an earlier test by 38 in VN."}, "notes": ["The spectrum is that of independent particles, without local fields or spin–orbit coupling. The free electrons' damping isn't calculated, but taken as 0.1 eV. The transitions between bands are smeared by 0.1 eV, and their lifetimes, which would smooth peaks and dips, are left out.", "A reflectance is a flat surface's at normal incidence, and the colour is that of its mirror reflection in daylight. They and ε are means over polarisations. The film is free-standing and has that mean ε, and the sunlight is AM1.5G. The sphere is far smaller than the wavelength, and a value for a range is a mean over photon energy.", "r²SCAN misplaces the f levels of La, so the transitions from or to them are unreliable.", "The lowest plasmon is taken as the first energy at which ε₁ rises through zero with an ε₂ under 2, or under 5 if that zero is sharp. The strongest peak of energy loss can lie far higher. Over 8 eV ε₁ often grazes zero, so the plasmon can be many eV wide, and another zero could have counted. Its energy hasn't been tested against measurement."], "structure": {"cell": {"a": 5.577, "c": 25.97}, "sites": [["La", "6c", 0, 0, 0.1428], ["Y", "3a", 0, 0, 0], ["Cu", "6c", 0, 0, 0.3354], ["Al", "3b", 0, 0, 0.5], ["Al", "18h", 0.1644, 0.8356, 0.2583]], "relaxed_in": "r²SCAN", "starting_structure": "a calculated one from the Open Quantum Materials Database"}, "values": {"unscreened_plasma_energy_of_free_electrons_eV": 3.58, "least_unscreened_plasma_energy_over_polarisations_eV": 3.15, "polarisation_of_plasmon_and_onset": "across c", "lowest_plasmon_eV": 13.61, "interband_onset_eV": null, "reflectance_percent": {"450 nm": 63, "550 nm": 63, "633 nm": 63, "650 nm": 63}, "permittivity_at_633_nm": {"ε1": -2.1, "ε2": 34}, "interband_ε2": {"0.5 eV": 48, "0.75 eV": 37, "1 eV": 41, "1.25 eV": 38, "1.5 eV": 34, "2 eV": 33, "3 eV": 17, "5 eV": 8.5}, "plasmonic_quality_−ε1/ε2_at_633_nm": 0.06, "colour_CIELAB": {"L*": 83, "a*": 0, "b*": 0, "C*": 0}, "sunlight_absorbed_by_an_opaque_piece_percent": 37, "daylight_through_a_10_nm_film_percent": 14, "width_of_hyperbolic_range_eV": 0.0, "absorption_of_a_small_sphere_in_water_um2_per_um3": {"400 to 700 nm": 11, "700 to 1350 nm": 3.6}, "mean_interband_ε2_from_800_to_2500_nm": 39}, "ground_state": {"method": "r²SCAN", "program": "dft", "energy_above_hull_meV_per_atom": 35, "magnetic_order": "none"}, "notes_on_the_results": {"notes": ["The free electrons' plasma energy is 3.58 eV (3.8 across c and 3.1 along c). The plasmon is given for light polarised across c, where the crystal conducts best. That polarisation's ε₁ first rises through zero at 0.75 eV, but with an ε₂ of 41 that is too damped to count as a plasmon. The lowest zero that is sharp, or has little loss, is the plasmon at 13.61 eV.", "For light polarised across c, the ε₂ of the transitions between bands is already over 1 at 0.3 eV, the lowest energy that is looked at, so no onset is given. A clear window, in which it stays under 1 just above the plasmon, is looked for only where the plasmon lies under 5 eV.", "At 633 nm, by axis, ε is −3.9 + 31i across c and 1.4 + 39i along c.", "The absorption of a small sphere of it in water has no strong, clear peak between 0.5 and 5 eV, but rises to 63 μm² per μm³ by 5 eV. The sphere's plasmon needs ε₁ near −3.5 and a small ε₂.", "From 1.78 eV to 1.98 eV, ε₁ is negative for one polarisation and positive for another, and that is the widest of several such stretches. But to count as hyperbolic it has to be larger in size than ε₂ in both, and no such range is 0.05 eV wide. Within that stretch it comes nearest at 1.91 eV, where ε is −3.3 + 33i across c and 4.0 + 39i along c."]}, "run_times": {"this_property": ["r²SCAN single point with independent-particle optics (12 atoms, 256 k-points, 145 bands, k·p interpolation between the k-points): 93 s on 4 vCPUs (Intel Xeon)."]}}